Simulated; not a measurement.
{"formula": "CsInCl2F2", "space_group": "P4/mmm", "property": "spin–orbit splittings at the band edges", "method": {"name": "r²SCAN with spin–orbit coupling", "program": "dft", "known_error": "In our tests on 11 semiconductors with no atom heavier than tellurium, r²SCAN's split-off energies were typically 5% under the measured ones (in Carrier and Wei, arXiv:cond-mat/0403409), while its gaps are usually too narrow, and its spin splittings have had only one test against measurement (Sakano et al., arXiv:1205.3005)."}, "notes": ["The bands, and so the gap, were made self-consistent with spin–orbit coupling, with no atom moved.", "The crystal has an inversion, which with time reversal keeps every level twofold, so no band's spins are split.", "The remaining notes are on the crystal's structure and ground state.", "The gap of a halide in r²SCAN+rVV10 is typically 25 to 35% too narrow, by our tests."], "structure": {"cell": {"a": 4.215, "c": 8.452}, "sites": [["Cs", "1a", 0, 0, 0], ["In", "1d", 0.5, 0.5, 0.5], ["Cl", "2h", 0.5, 0.5, 0.2092], ["F", "2e", 0, 0.5, 0.5]], "relaxed_in": "r²SCAN+rVV10", "starting_structure": "a calculated one, made by putting other elements into a structure from the Materials Project or the Crystallography Open Database and relaxing it with the learned potential PET-OMat"}, "values": {"r²SCAN_gap_without_the_coupling_eV": 4.23, "r²SCAN_gap_with_the_coupling_eV": 4.17, "valence_top_at": "Γ", "conduction_bottom_at": "Γ", "valence_spin_splitting_meV": 0, "valence_spin_splitting_coefficient_α_eV_Å": 0, "conduction_spin_splitting_meV": 0, "conduction_spin_splitting_coefficient_α_eV_Å": 0}, "ground_state": {"method": "r²SCAN+rVV10", "program": "dft", "energy_above_hull_meV_per_atom": 29, "magnetic_order": "none"}, "notes_on_the_results": {"notes": ["Without the coupling, neither edge is a threefold level that lies clear of the other bands, so no split-off energy is given."]}, "run_times": {"this_property": ["r²SCAN single point, 2 runs (6 atoms): 3 s (64 k-points) and 6 s (294 k-points) on 4 vCPUs.", "r²SCAN single point with band energies, 2 runs (6 atoms, 64 k-points): 4 s (bands at 10 k-points) and 5 s (bands at 63 k-points) on 4 vCPUs.", "r²SCAN+SOC single point with band energies (6 atoms, 64 k-points, with a search for the band edges over many further k-points): 4 s on 16 vCPUs (AMD EPYC).", "Together these used 2.3 vCPU-minutes."]}}